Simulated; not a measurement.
{"formula": "Y2MgFe", "space_group": "P4/mmm", "property": "magnetic ground state among collinear orders", "method": {"name": "r²SCAN", "program": "dft", "known_error": "On metals of V to Ni other than oxides and halides in our tests, it told rightly whether a magnet has a net moment or is an antiferromagnet in 82 of 96, made strong magnets' net moments 14% too large on average, and gave moments to 13 of 22 that have no magnetic order. Its competing phases and elements may have used any of our builds. Put on one zero, their energies agreed within 0.13 meV per atom in nine of ten, but about one magnetic run in fifty ended in another state."}, "notes": ["The moments are spins alone, and a site's is that within a sphere whose radius is about 0.4 of its atom's shortest bond.", "Moments that are too large can reverse the polarisation's sign, as they do in iron.", "r²SCAN puts the magnetic metals Cr, Fe and Co too low in energy beside many of their compounds, so one that has been made can seem unstable, most of all where that element is among its competing phases.", "In our tests r²SCAN made most magnetic metals' net moments too large, a few by over half. A weak moment can be several times too large, and even a large one may not be real."], "caution": "Some of these results are doubtful; see the notes after them.", "values": {"magnetic_order": "ferromagnetic", "kind_of_order_is_decided_in_this_method": true, "net_moment_μB_per_formula_unit": 1.74, "magnetisation_T": 0.21, "site_moments_μB": {"Y": -0.2, "Fe": 2.64}, "spin_polarisation_at_fermi_level_percent": -6, "list_of_orders": [{"order": "parallel spins", "energy_meV_per_magnetic_atom": 0}, {"order": "spins opposed in none of the Fe–Fe pairs at 3.48 Å, none at 3.62 Å and all at 7.78 Å", "energy_meV_per_magnetic_atom": 8.2}, {"order": "spins opposed in half of the Fe–Fe pairs at 3.48 Å, none at 3.62 Å and none at 7.78 Å", "energy_meV_per_magnetic_atom": 98}, {"order": "spins opposed in all of the Fe–Fe pairs at 3.48 Å, none at 3.62 Å and all at 7.78 Å", "energy_meV_per_magnetic_atom": 111}]}, "structure": {"cell": {"a": 3.544, "c": 7.825}, "sites": [["Y", "2g", 0, 0, 0.2911], ["Mg", "1c", 0.5, 0.5, 0], ["Fe", "1d", 0.5, 0.5, 0.5]], "relaxed_in": "r²SCAN", "starting_structure": "a calculated one from the Alexandria database"}, "ground_state": {"method": "r²SCAN", "program": "dft", "energy_above_hull_meV_per_atom": 110}, "notes_on_the_results": {"notes": ["By their coarse meshes of k-points, the list's energies can be several meV off.", "The polarisation is averaged over about 0.1 eV, and is negative since it favours the minority spin.", "This is the lowest state found from ten collinear starts. The list's distances and energies, per Fe, are from rougher runs with fewer k-points, on the structure relaxed from parallel spins. With the two compared states relaxed and with the full k-points, the best other state lies 6.8 meV per Fe higher. The list leaves out further states, from +143 up.", "In its magnetic order, a distortion strains the crystal by up to 1.8%, which is averaged out in the structure that is given.", "The search for the ground state has two passes, and its times and messages cover both. That descent is used where it ends clearly lower. The competing phases had no such descent, so a magnetic one may have a lower state too, which would raise the crystal against it. Other runs, those with parallel spins too, may have ended in higher fillings of the orbitals with no warning, so the differences between the magnetic orders can be off either way.", "The filling of the orbitals can lower the symmetry, and so split sites and k-points that would be equivalent. The space group, polarity and names of k-points here are those of the structure with any slight distortion averaged out. To within 0.01 Å, the relaxed atoms themselves have the space group Pmmm."]}}